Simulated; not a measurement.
{"material": "amorphous Ga₁₇Sb₁₅Te₆₂Se₆", "nominal_atomic_percent": {"Ga": 17.0, "Sb": 15.0, "Se": 6.0, "Te": 62.0}, "how_its_cells_were_made": "A learned potential (a NEP) cooled 6 melts of about 100 atoms (starting temperature 1200 K) at 0.7 K/ps, under 0.3 GPa, and another, PET-MAD, annealed them. VASP, in r²SCAN+rVV10 without spin, then relaxed each glass's atoms and volume at 0 K. The melts were cooled under a load, which was chosen to bring six trial glasses near their measured densities. So fast a quench leaves more disorder than a real glass has, and the composition may really crystallise or unmix.", "cell": "Number 2 of 6. One cell's values scatter about the glass's.", "atoms_in_the_cell": {"Ga": 17, "Sb": 15, "Se": 6, "Te": 62}, "structure": {"method": "A learned potential's quench, last relaxed in r²SCAN+rVV10 by our DFT code.", "cubic_cell_side_angstrom": 14.93, "positions_angstrom": {"Ga": [[10.72, 9.46, 7.51], [1.17, 9.59, 1.54], [10.27, 7.52, 10.94], [6.4, 12.81, 4.65], [7.56, 10.89, 7.1], [10.99, 2.22, 14.81], [9.52, 11.73, 10.43], [2.83, 6.64, 1.69], [14.84, 11.18, 4.66], [8.2, 3.88, 5.74], [8.63, 2.12, 2.14], [0.49, 14.31, 5.39], [4.99, 1.31, 12.59], [14.53, 2.74, 6.91], [5.62, 4.53, 2.81], [10.55, 2.8, 8.38], [9.62, 10.48, 3.92]], "Sb": [[12.07, 1.8, 4.56], [14.55, 1.21, 13.89], [14.21, 5.43, 0.68], [7.15, 11.07, 0.66], [6.05, 10.74, 11.53], [4.1, 0.97, 3.63], [10.98, 8.59, 14.86], [2.81, 9.4, 9.04], [13.77, 9.82, 10.0], [6.77, 4.22, 14.33], [1.15, 7.29, 5.11], [0.22, 12.19, 12.74], [4.54, 7.06, 12.21], [7.18, 2.59, 10.08], [0.13, 13.16, 1.75]], "Se": [[8.45, 8.77, 7.58], [9.5, 3.96, 0.79], [14.06, 10.54, 2.43], [5.13, 6.25, 1.21], [12.39, 1.52, 7.32], [5.54, 10.76, 5.7]], "Te": [[8.69, 0.98, 8.35], [11.56, 9.2, 5.07], [9.62, 0.1, 0.79], [1.97, 0.83, 0.72], [7.26, 12.39, 9.23], [11.46, 13.89, 2.77], [12.11, 4.61, 4.47], [3.93, 3.62, 13.42], [8.98, 1.6, 4.71], [8.61, 5.9, 9.51], [2.11, 12.63, 4.19], [3.08, 6.9, 7.19], [5.92, 4.05, 7.03], [3.45, 11.82, 10.87], [13.1, 2.55, 1.39], [12.13, 7.72, 9.07], [9.14, 9.62, 11.95], [5.31, 8.17, 9.73], [10.52, 11.48, 1.66], [2.1, 14.65, 7.56], [13.88, 5.26, 6.77], [9.57, 13.63, 12.24], [2.06, 11.71, 0.22], [11.5, 11.7, 8.76], [5.97, 2.12, 1.67], [13.13, 13.01, 5.45], [0.17, 9.47, 6.6], [13.74, 4.14, 10.89], [0.74, 7.66, 10.99], [13.33, 9.89, 12.76], [11.2, 6.33, 13.11], [8.31, 7.87, 0.76], [1.4, 0.01, 11.84], [7.41, 9.2, 3.1], [3.71, 3.75, 4.48], [3.88, 14.43, 14.07], [0.8, 5.48, 9.28], [8.94, 12.52, 5.49], [10.14, 5.13, 7.08], [12.36, 7.17, 1.99], [7.82, 5.58, 3.83], [4.07, 11.73, 7.97], [4.18, 4.58, 10.87], [5.53, 0.14, 5.85], [0.24, 1.81, 4.51], [10.25, 3.81, 10.85], [1.51, 4.56, 2.54], [5.92, 13.23, 2.16], [11.78, 1.67, 12.34], [4.92, 0.86, 10.05], [1.49, 2.21, 8.58], [13.97, 14.34, 10.39], [7.58, 1.81, 12.92], [4.9, 9.88, 14.26], [0.43, 4.1, 13.07], [7.01, 13.01, 13.18], [7.31, 6.47, 12.68], [0.5, 12.61, 8.79], [5.7, 6.57, 5.76], [2.97, 8.8, 3.34], [1.26, 7.64, 14.74], [13.22, 13.42, 14.38]]}}, "density": {"method": "The volume that VASP's r²SCAN+rVV10 gave after the learned potential's quench.", "known_error": "It was about 4% under the measured density in 32 chalcogenide glasses and films.", "g_per_cm3": 5.69}, "thermal_conductivity": {"method": "Calculated by the harmonic theory of Allen and Feldman, in r²SCAN+rVV10 without spin, by our plane-wave PAW DFT code. That relaxed the cell's atoms again at its volume, to 0.003 eV/Å, and found its force constants by perturbation theory, at 420 eV and Γ. They were interpolated to 4×4×4 wavevectors. The long-ranged forces of the Born charges are left out in this cell, where the filled and empty levels at that k-point, which may be a defect's, lie within 0.5 eV, and the levels there are smeared by 0.05 eV. A mode's diffusivity sums its couplings to the others by the heat flux, and we gave that sum's delta function a Gaussian's standard deviation of 0.3 meV, which is four spacings of the lower half of the modes. The modes have Bose–Einstein statistics, and the structure is frozen at every temperature. Anharmonicity, the long free paths of sound waves, any electrons' heat and a film's interfaces are left out.", "known_error": "It usually reads low, and it failed its check on changes. For about 35 chalcogenide glasses and films at room temperature, it gave a median of about 0.75 of the measured value, and 0.6 to 1.15 for eight in ten. Most bulk selenides read about 0.7, as did Ge₂Sb₂Te₅, the best-measured film, while one laboratory's films and two Te-rich glasses mostly read high. It followed the changes among bulk Ge–Ga–Se glasses, but among like tellurides it did worse than assuming none. Other temperatures are unchecked, and many such glasses soften or crystallise below 600 K.", "cautions": ["Some of these results are doubtful; see the notes after them."], "at_300_k_w_per_m_k": 0.152, "along_x_y_and_z_at_300_k_w_per_m_k": [0.14, 0.149, 0.167], "by_temperature_w_per_m_k": {"100 K": 0.143, "150 K": 0.148, "200 K": 0.15, "250 K": 0.151, "300 K": 0.152, "400 K": 0.152, "500 K": 0.153, "600 K": 0.153}, "notes_on_the_results": {"cautions": ["In this cell, some interpolated modes away from Γ are imaginary, and are left out.", "In this cell, halving or doubling the Gaussian changes the value at 300 K by 11%.", "In this cell, halving or doubling the Gaussian changes the value at 100 K by 12%."]}}, "run_times": ["r²SCAN+rVV10 relaxation, perturbation theory and Allen–Feldman sums in our DFT code (100 atoms): 4,234 s on 16 vCPUs (AMD EPYC)."]}